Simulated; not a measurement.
{"formula": "Y2Mn3Si5", "space_group": "Cm", "property": "orbital make-up of the electronic states", "method": {"name": "r²SCAN, with Löwdin's projections of the states", "program": "our DFT code", "known_error": "In our tests on 61 crystals, our DFT code and VASP agreed within 0.05 eV on a centre and 1 point on a share nine times in ten, but another choice of orbitals often changes a share by 10 to 60% of itself, and typically moves a centre by 0.1 eV, or by 0.3 for an early metal's d and 0.7 for a metal's p."}, "notes": ["Our DFT code projects the states on free atoms' orbitals, made orthogonal by Löwdin's method, and our own script averages over energy, so counts and shares are approximate.", "A shell's centre is the mean energy of the middle 80% of its filled states, over all its element's atoms, and its marks are the means around their 10% and 90% points. Its count includes its share of the bonds, so a formally empty shell has one too.", "Energies are from the Fermi level, and states are counted down to −12 eV, or −17 for Y 4d and Si 3p. A shell may have gaps between its marks, so its centre is a mean and needn't be a level. Weight in a distant band can pull a mark far out, and the centre too.", "Densities of states are of both spins, and are converged to about 5%, except beside narrow peaks and in dips. Those at the Fermi level are averaged over about 0.1 eV, so beside a steep edge they take in its tail.", "The rest of the states lies in shells that aren't named, such as most elements' outer s, or in no orbital, as between the atoms. Most metals' empty p shells aren't projected on, so their neighbours' counts and shares take in part of that weight.", "The d shell of Y is wide enough to take in part of the neighbours' states, so its weight in the filled states and at the Fermi level can be too high.", "The remaining notes are on the crystal's structure and ground state.", "The crystal's structure is within 0.1 Å of space group C2/m.", "A non-collinear magnetic order, of which none was calculated, may be lower.", "r²SCAN can give a metal moments that are too large, or that the real one lacks, and can choose the wrong order."], "caution": "The crystal's structure or ground state is in some doubt; see the notes after the results.", "structure": {"cell": {"a": 15.361, "b": 5.472, "c": 9.567, "beta": 128.47}, "sites": [["Y", "2a", 0, 0, 0], ["Y", "2a", 0.2288, 0, 0.728], ["Y", "2a", 0.4974, 0, 0.5274], ["Y", "2a", 0.7272, 0, 0.2582], ["Mn", "2a", 0.0135, 0, 0.6878], ["Mn", "2a", 0.2209, 0, 0.4042], ["Mn", "2a", 0.5045, 0, 0.8504], ["Mn", "2a", 0.7159, 0, 0.5669], ["Mn", "4b", 0.3629, 0.2508, 0.1274], ["Si", "2a", 0.2652, 0, 0.2053], ["Si", "2a", 0.4606, 0, 0.0514], ["Si", "2a", 0.7643, 0, 0.8539], ["Si", "2a", 0.9598, 0, 0.3982], ["Si", "4b", 0.072, 0.2543, 0.3369], ["Si", "4b", 0.1554, 0.248, 0.9203], ["Si", "4b", 0.3642, 0.2724, 0.6285]], "relaxed_in": "r²SCAN", "starting_structure": "a calculated one from the Open Quantum Materials Database"}, "values": {"filled_shells": {"Y 4d": {"electrons_per_atom": 2.3, "centre_eV": -2.95, "lower_mark_eV": -8.1, "upper_mark_eV": -0.5}, "Mn 3d": {"electrons_per_atom": 6.0, "centre_eV": -2.21, "lower_mark_eV": -4.2, "upper_mark_eV": -0.6}, "Si 3p": {"electrons_per_atom": 2.9, "centre_eV": -3.74, "lower_mark_eV": -7.8, "upper_mark_eV": -1.3}}, "states_at_the_fermi_level_per_eV_per_atom": 0.43, "mean_states_per_eV_per_atom_in_ranges_from_the_fermi_level": {"−1.5 to 0 eV": 0.62, "−0.3 to 0 eV": 0.53, "0 to 0.3 eV": 0.39, "0 to 1.5 eV": 0.49}, "shares_at_the_fermi_level_percent": {"Mn 3d": 57, "Y 4d": 19, "Si 3p": 15, "the rest": 10}, "states_at_the_fermi_level_per_eV_per_atom_of_its_element": {"Y 4d": 0.4, "Mn 3d": 0.81, "Si 3p": 0.12}}, "ground_state": {"method": "r²SCAN", "program": "our DFT code", "energy_above_hull_meV_per_atom": 43, "magnetic_order": "ferrimagnetic", "kind_of_order_is_decided_in_this_method": false}, "notes_on_the_results": {"notes": ["Within 1.5 eV of the Fermi level the density of states, per eV and atom and averaged over about 0.1 eV, is highest (0.83) at the lower end of that range. Within 1.5 eV of the Fermi level it is lowest (0.36) at +0.15 eV.", "The remaining notes are on the crystal's structure and ground state.", "The crystal's relaxation began in space group Ibam with 20 atoms in the primitive cell, and didn't keep that symmetry.", "Another structure of this formula, one from the Materials Project in space group P4/mnc, lies 43 meV per atom below the crystal.", "The magnetic order is undecided, since the lowest states are too close to rank with confidence."]}, "run_times": {"this_property": ["Our DFT code, r²SCAN single point with density of states (20 atoms, 8×8×8 k-mesh, 14×14×14 k-mesh for the density of states, spin-polarised): 21 min on 16 vCPUs (Intel Xeon)."]}}